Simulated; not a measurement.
{"property": "binding energies and charge levels of a defect pair", "host": "zinc-blende GaAs", "formula": "GaAs", "space_group": "F-43m", "defect": "Cu on a site of Ga next to an interstitial Li", "symbol": "Cu_Ga–Li_i", "method": "The defects' values and the gaps are calculated by DFT, and not measured. The main ones are the hybrid HSE06's, with r²SCAN's beside them where those were obtained. The program is the DFT code (and for some runs version 0.2.0), a plane-wave PAW code, at 420 eV, with one mean-value k-point in each supercell. In every functional the cell is held at r²SCAN's lattice, and the host's sites and the distances between them are r²SCAN's. At each charge r²SCAN relaxed many starts in the small cell (sites, bonds made or broken, spins and random moves), and the best of those in the main cell. HSE06 then relaxed the best few at the charges that might be stable, with further starts where a carrier might settle on one atom. In the main cell the lowest states' energies add r²SCAN's change from that k-point to a 2×2×2 mesh. Charged cells have Kumagai and Oba's correction (Phys. Rev. B 89, 195205), by our own code, with the static permittivity. Band edges are the perfect crystal's in the same functional, a hybrid's from a coarse mesh plus r²SCAN's change to a fine one, and they aren't shifted to the measured gap. As a check of the size, r²SCAN's lowest structures were relaxed again in the large cell. There is no spin–orbit coupling, dispersion term or vibrational energy. Each run's spin is collinear and fixed. Open shells with no net spin were tried only on dangling bonds in a covalent crystal, or where some moments had turned over by themselves. Holes on separate anions were mostly tried only with parallel spins, so their net spin is undecided.", "known_error": "Against 60 measured levels of pairs, most of them in Si and none a deep one in an oxide, this method's HSE06 missed by 0.09 eV on average and by at most 0.42, so close levels or spins may be in the wrong order, and 14 of the 60 came out metastable or at or beyond a band's edge. Against 18 measured binding energies HSE06 missed by 0.21 eV on average and by at most 0.74, nearly always binding too strongly. Other functionals' values weren't checked against measurements. Levels in wide-gap oxides and nitrides are probably less sure, since they move with the share of exact exchange. The large cell moved about 95% of r²SCAN's levels and bindings by 0.09 eV or less, though it tends to move a layered host's further. Searching 61 defects again, with three times the random moves, found a lower state in HSE06 for 5 of them, by 0.2 to 0.5 eV, and at 7 of 183 stable charges.", "definitions": "The two parts are nearest neighbours of their kinds of site, and an interstitial lies beside its partner or on an atom beside it. A binding energy is the separate parts' energy less the pair's, so it's positive where they attract. At a fixed charge the parts share it in the cheapest way that their counted states allow, which may leave a hole (h⁺) or an electron (e⁻) to the crystal. At a given Fermi level each has its own stable charge, and electrons come and go at that level. A neutral defect is the lowest of its neutral state and its charged ones with their carriers given to the crystal, at the band's edge or self-trapped. Each charge has the lowest sites, shape and spin that were found for it, so a level may join states on unlike sites. Levels are thermodynamic. Stable charges, structures and unlabelled values are HSE06's. A level at or just beyond an edge is of a localised state, and may lie inside the real gap, above all where HSE06's is too narrow. Another functional's values are for the same charges, from its own valence band, and may lie outside its own gap. They're left out where no such state was obtained in it, or its lowest isn't counted. A state isn't counted if a carrier has over 30% of its weight spread on the far half of the atoms, so shallow, hydrogen-like levels are missing, and such a donor or acceptor shows as charged across the gap. Nor is one in which the host breaks down at an extreme charge, by joining its anions with more holes than the parts bring or by further atoms leaving their sites, though most that have a milder charge's shape do count, as do most pairs with v_O at +2. Such states weren't searched in full. A state's energy is its cell's less the perfect cell's, with its electrons exchanged at the valence band's top and no reservoir for its atoms. Its nearest atoms are in Å from its middle. An atom's moment is the spin in its share of the cell, which can be a neighbour's dangling bond's. A small v is a vacancy.", "notes_with_values_in_HSE06_unless_they_name_another_method": [], "band_gap_eV": {"HSE06": 1.35, "r2SCAN": 0.96}, "binding_energies": {"at_fixed_charge": [{"reaction": "Cu_Ga(-1) + Li_i(+1) → Cu_Ga–Li_i(0)", "binding_eV": {"HSE06": 0.55, "r2SCAN": 0.55, "r2SCAN_in_the_large_cell": 0.55}}, {"reaction": "Cu_Ga(-2) + Li_i(+1) → Cu_Ga–Li_i(-1)", "binding_eV": {"HSE06": 0.89, "r2SCAN": 0.84, "r2SCAN_in_the_large_cell": 0.83}}], "by_fermi_level_in_HSE06": [{"fermi_level": "the valence band's top", "reaction": "Cu_Ga(0) + Li_i(+1) + e⁻ → Cu_Ga–Li_i(0)", "binding_eV": {"HSE06": 0.37}}, {"fermi_level": "mid-gap", "reaction": "Cu_Ga(-2) + Li_i(+1) → Cu_Ga–Li_i(-1)", "binding_eV": {"HSE06": 0.89}}, {"fermi_level": "the conduction band's bottom", "reaction": "Cu_Ga(-2) + Li_i(+1) → Cu_Ga–Li_i(-1)", "binding_eV": {"HSE06": 0.89}}], "between_neutral_defects_in_HSE06": {"binding_eV": {"HSE06": 1.72}, "with_their_carriers_in_the_crystal": ["Li_i(+1)"]}}, "stable_charges_in_HSE06": [0, -1], "charge_transition_levels": [{"transition": "(0/-1)", "above_valence_band_eV": {"HSE06": 0.15, "r2SCAN": 0.13, "r2SCAN_in_the_large_cell": 0.14}, "below_conduction_band_in_HSE06_eV": 1.2}], "parts_alone": {"Cu_Ga": {"stable_charges_in_HSE06": [0, -1, -2], "charge_transition_levels": [{"transition": "(0/-1)", "above_valence_band_eV": {"HSE06": 0.18, "r2SCAN": 0.16, "r2SCAN_in_the_large_cell": 0.14}, "below_conduction_band_in_HSE06_eV": 1.17}, {"transition": "(-1/-2)", "above_valence_band_eV": {"HSE06": 0.49, "r2SCAN": 0.42, "r2SCAN_in_the_large_cell": 0.42}, "below_conduction_band_in_HSE06_eV": 0.86}]}, "Li_i": {"stable_charges_in_HSE06": [1], "charge_transition_levels": []}}, "states": [{"method": "HSE06, with r²SCAN's change to the finer mesh in its energy", "charge": 1, "stable_for_fermi_levels_eV": null, "net_spin_μB": 0, "structure": "One Cu lies on a 4-fold site of Ga, with 4 As at 2.39 to 2.41 Å and 1 Li at 2.66 Å. One Li lies between the sites, with 4 As at 2.44 to 2.54 Å, 1 Cu at 2.66 Å and 5 Ga at 2.86 to 2.99 Å. Those two atoms are 2.66 Å apart.", "energy_eV": {"HSE06": -3044.372}, "of_which_Kumagai_Oba_correction_eV": 0.059}, {"method": "HSE06, with r²SCAN's change to the finer mesh in its energy", "charge": 0, "stable_for_fermi_levels_eV": [0.0, 0.15], "net_spin_μB": 1, "structure": "One Li lies between the sites, with 1 Cu at 2.41 Å, 3 Ga at 2.62 to 2.64 Å and 6 As at 2.68 to 2.92 Å. One Cu lies on a 4-fold site of Ga, with 4 As at 2.33 to 2.46 Å and 1 Li at 2.41 Å. Those two atoms are 2.41 Å apart. Its largest moments, in μB, are 0.16 on As and 0.14 on Cu.", "energy_eV": {"HSE06": -3044.474}, "of_which_Kumagai_Oba_correction_eV": 0, "nearest_atoms": ["Li 0.70 0.71 -0.68", "Cu -0.70 -0.71 0.68", "As -2.01 -2.00 2.11", "As 0.80 -1.98 -0.72", "As -1.99 0.78 -0.72", "As 0.76 0.74 2.04", "Ga 2.26 2.25 0.76", "Ga -0.75 2.27 -2.23", "Ga 2.28 -0.74 -2.23", "As 0.80 0.80 -3.56", "As 0.79 3.60 -0.75", "As 3.61 0.79 -0.76"], "next_state_found": {"method": "HSE06, with r²SCAN's change to the finer mesh in its energy", "higher_by_eV": {"HSE06": 0.06}, "net_spin_μB": 1, "structure": "One Cu lies on a 4-fold site of Ga, with 4 As at 2.37 to 2.42 Å and 1 Li at 2.66 Å. One Li lies between the sites, with 4 As at 2.45 to 2.54 Å, 1 Cu at 2.66 Å and 5 Ga at 2.87 to 2.99 Å. Those two atoms are 2.66 Å apart. Its largest moments, in μB, are 0.22 on As and 0.18 on Cu."}}, {"method": "HSE06, with r²SCAN's change to the finer mesh in its energy", "charge": -1, "stable_for_fermi_levels_eV": [0.15, 1.35], "net_spin_μB": 0, "structure": "One Cu lies on a 4-fold site of Ga, with 4 As at 2.32 to 2.42 Å and 1 Li at 2.37 Å. One Li lies between the sites, with 1 Cu at 2.37 Å, 3 Ga at 2.64 Å and 6 As at 2.68 to 2.91 Å. Those two atoms are 2.37 Å apart.", "energy_eV": {"HSE06": -3044.324}, "of_which_Kumagai_Oba_correction_eV": 0.076, "nearest_atoms": ["Cu -0.69 0.69 -0.69", "Li 0.69 -0.69 0.69", "As -2.03 2.03 -2.03", "As 0.76 2.00 0.76", "As -2.00 -0.76 0.76", "As 0.76 -0.76 -2.00", "Ga 2.25 -2.25 -0.76", "Ga 2.25 0.76 2.25", "Ga -0.76 -2.25 2.25", "As 0.79 -3.59 0.79", "As 3.59 -0.79 0.79", "As 0.79 -0.79 3.59"], "next_state_found": {"method": "HSE06, with r²SCAN's change to the finer mesh in its energy", "higher_by_eV": {"HSE06": 0.14}, "net_spin_μB": 0, "structure": "One Cu lies on a 4-fold site of Ga, with 4 As at 2.38 to 2.41 Å and 1 Li at 2.63 Å. One Li lies between the sites, with 4 As at 2.43 to 2.55 Å, 1 Cu at 2.63 Å and 5 Ga at 2.87 to 3.00 Å. Those two atoms are 2.63 Å apart."}}], "search": {"charges_tried": [-3, -2, -1, 0, 1, 2, 3], "r2SCAN_relaxations_in_the_small_cell": 356, "r2SCAN_relaxations_in_the_main_cell": 25, "HSE06_relaxations": 9}, "host_crystal": {"lattice": "relaxed in r²SCAN", "primitive_cell_Å": ["2.8335 -2.8335 0.0000", "-2.8335 0.0000 -2.8333", "2.8335 2.8335 0.0000"], "atoms_Å": ["Ga 0.0000 0.0000 0.0000", "As 1.4167 -1.4167 -1.4167"], "static_permittivity_in_r2SCAN_xx_yy_zz": [13.6, 13.6, 13.6], "supercells": {"small": {"atoms": 64, "nearest_image_Å": 11.3}, "main": {"atoms": 216, "nearest_image_Å": 17.0, "matrix": [[3, 6, 3], [3, 0, 3], [3, 0, -3]], "k_point": [0.23, -0.23, -0.25]}, "large": {"atoms": 440, "nearest_image_Å": 23.7}}}, "run_times": ["search of many r²SCAN relaxations, four at a time, in the small cell, 11 runs (64 to 65 atoms): 1,018 to 2,362 s each on 16 vCPUs (AMD EPYC).", "r²SCAN relaxation, in the main cell: 72 s on 32 vCPUs (AMD EPYC).", "r²SCAN relaxation, in the main cell, 25 runs: 7 to 14 s each on one H100.", "HSE06 band edges, in the primitive cell (2 atoms): 15 s on 32 vCPUs (AMD EPYC).", "r²SCAN band edges, in the primitive cell, 2 runs (2 atoms): 6 to 25 s each on 32 vCPUs (AMD EPYC).", "HSE06 relaxation, in the main cell, 10 runs: 16 to 56 s each on one H100.", "r²SCAN single point, in the main cell on 2×2×2 k-points: 273 s on 32 vCPUs (AMD EPYC).", "r²SCAN single point, in the main cell on 2×2×2 k-points, 20 runs: 12 to 23 s each on one H100.", "r²SCAN single point, in the main cell, 7 runs: 5 to 9 s each on one H100.", "r²SCAN relaxation, in the large cell, 4 runs: 14 to 43 s each on one H100."]}